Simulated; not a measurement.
{"material": "amorphous La₄₁Si₄₀Zr₁₉ oxide", "nominal_atomic_percent": {"La": 14.67, "O": 64.22, "Si": 14.31, "Zr": 6.8}, "how_its_cells_were_made": "The learned potential PET-MAD-S 1.6 cooled 6 melts of about 100 atoms (starting temperature 3800 to 4400 K) at 84 to 97 K/ps, with its pressure corrected to DFT's, to 45% of their starting temperature, and then to 300 K in a few ps. VASP, in r²SCAN+rVV10 without spin, then relaxed each glass's atoms and volume at 0 K. Springs kept the hot anions from pairing. So fast a quench leaves more disorder than a real glass has, and the composition may really crystallise or unmix.", "cell": "Number 2 of 6. One cell's values scatter about the glass's.", "atoms_in_the_cell": {"La": 14, "O": 63, "Si": 14, "Zr": 7}, "structure": {"method": "A learned potential's quench, last relaxed in r²SCAN+rVV10 by our DFT code.", "cubic_cell_side_angstrom": 11.05, "positions_angstrom": {"La": [[7.86, 8.46, 6.49], [10.8, 3.89, 2.84], [3.57, 7.73, 7.8], [8.48, 1.42, 1.13], [7.03, 8.24, 10.78], [4.42, 1.98, 1.22], [3.82, 5.67, 0.09], [0.83, 8.47, 0.06], [3.13, 1.79, 4.47], [0.45, 7.33, 5.27], [6.44, 10.42, 3.59], [10.5, 1.0, 5.44], [4.06, 8.06, 2.94], [7.25, 2.91, 4.62]], "O": [[1.9, 0.0, 5.41], [1.61, 5.14, 4.48], [3.46, 3.73, 3.05], [6.0, 3.71, 8.95], [10.58, 9.54, 9.15], [1.8, 4.34, 9.07], [8.63, 5.04, 8.25], [9.82, 7.23, 6.88], [2.16, 6.88, 9.67], [0.02, 2.7, 7.51], [2.84, 3.45, 0.21], [3.12, 8.65, 0.75], [6.3, 1.65, 10.8], [10.78, 6.01, 9.17], [3.8, 0.15, 10.85], [7.61, 5.93, 10.62], [10.81, 1.81, 1.56], [0.57, 0.3, 7.73], [4.92, 6.31, 9.25], [5.99, 0.83, 7.98], [7.86, 5.96, 6.03], [6.67, 4.92, 3.56], [9.3, 2.34, 3.85], [0.19, 4.08, 0.09], [9.83, 1.06, 9.41], [5.77, 4.56, 6.54], [5.6, 7.17, 6.83], [2.23, 9.8, 9.12], [0.72, 10.55, 0.71], [0.13, 10.91, 3.22], [8.62, 10.5, 2.59], [10.23, 6.21, 3.35], [2.7, 8.4, 5.03], [8.22, 1.74, 6.58], [1.08, 8.75, 7.07], [8.35, 10.52, 7.99], [10.36, 4.88, 6.04], [5.46, 6.75, 1.32], [8.09, 7.27, 1.99], [5.39, 9.73, 1.4], [10.46, 8.55, 2.32], [9.77, 9.4, 4.77], [5.87, 4.03, 0.52], [8.49, 10.23, 10.69], [5.29, 1.94, 5.56], [3.59, 1.78, 8.48], [8.26, 3.25, 10.36], [6.46, 1.56, 2.71], [3.1, 3.36, 6.39], [2.29, 1.12, 2.26], [8.83, 4.42, 1.53], [7.03, 10.6, 5.84], [0.89, 2.65, 4.83], [1.66, 6.0, 7.2], [6.18, 8.0, 4.28], [2.61, 6.17, 2.24], [10.24, 6.68, 0.63], [4.11, 10.39, 4.21], [7.43, 7.66, 8.6], [3.85, 9.99, 6.9], [4.09, 6.0, 4.33], [4.92, 9.22, 9.83], [1.15, 1.93, 9.84]], "Si": [[9.95, 9.82, 3.22], [9.69, 7.07, 2.11], [9.28, 10.58, 9.35], [0.81, 0.61, 1.85], [1.47, 3.41, 10.42], [6.64, 3.16, 10.34], [0.9, 9.82, 8.2], [3.07, 9.95, 5.42], [9.26, 5.7, 6.89], [2.93, 5.18, 3.51], [4.25, 9.7, 0.22], [7.33, 0.52, 7.11], [0.14, 1.59, 8.66], [1.25, 5.86, 8.79]], "Zr": [[9.43, 5.03, 10.42], [4.11, 11.04, 8.73], [1.21, 3.99, 6.34], [4.89, 2.84, 7.28], [5.95, 6.14, 5.06], [6.55, 5.8, 8.22], [7.05, 5.44, 1.65]]}}, "density": {"method": "The volume that VASP's r²SCAN+rVV10 gave after the learned potential's quench.", "known_error": "It was 4% from the measured density (root mean square) in 45 oxide glasses and dense films.", "g_per_cm3": 4.9}, "thermal_conductivity": {"method": "Calculated by the harmonic theory of Allen and Feldman, in r²SCAN+rVV10 without spin, by our plane-wave PAW DFT code. That relaxed the cell's atoms again at its volume, to 0.003 eV/Å, and found its force constants by perturbation theory, at 500 eV and Γ. They were interpolated to 4×4×4 wavevectors, with the long-ranged forces of the Born charges. A mode's diffusivity sums its couplings to the others by the heat flux, and we gave that sum's delta function a Gaussian's standard deviation of 1.1 meV, which is four spacings of the lower half of the modes. The modes have Bose–Einstein statistics, and the structure is frozen at every temperature. Anharmonicity, the long free paths of sound waves, any electrons' heat and a film's interfaces are left out.", "known_error": "It usually reads low, and it failed its check on films. For about 55 bulk oxide glasses at room temperature, it gave a median 0.8 of the measured value, and 0.65 to 1.1 for eight in ten. About a quarter of those were measured as diffusivities, which we multiplied by our own heat capacities. For 19 oxide and nitride films the median was 0.8 too, but that range was 0.5 to 1.6, and it predicted the changes between one laboratory's films no better than assuming none. In–Zn and In–Ga–Zn oxides read 0.45 to 0.75, and no oxide of Hf or Zr could be checked. Other temperatures are nearly unchecked, and the cold values can be much lower still, as Si₃N₄'s was at 100 K.", "at_300_k_w_per_m_k": 0.671, "along_x_y_and_z_at_300_k_w_per_m_k": [0.698, 0.671, 0.642], "by_temperature_w_per_m_k": {"100 K": 0.365, "150 K": 0.487, "200 K": 0.57, "250 K": 0.628, "300 K": 0.671, "400 K": 0.725, "500 K": 0.757, "600 K": 0.777}}, "dielectric_response": {"method": "Perturbation theory in r²SCAN+rVV10 by our DFT code, on a shifted 2×2×2 mesh, with the ions' part from the harmonic modes at Γ. One soft mode can dominate that part in a cell.", "known_error": "These weren't themselves checked against measurements. In 356 oxide cells both constants were a median 2% above those of a method in VASP, whose static constant erred by about 25% against measured oxides. That one was 1.6 to 1.8 times too high for five of nine films with much La or Zr, and only 0.4 to 0.6 of the four highest measured constants, those of Nb₂O₅, SrTa₂O₆, LaLuO₃ and a bismuth borate.", "electronic_dielectric_constant": 3.59, "static_dielectric_constant": 16.4, "mean_born_charges_e": {"La": 4.1, "O": -2.19, "Si": 3.31, "Zr": 4.9}}, "run_times": ["r²SCAN+rVV10 relaxation, perturbation theory with a field and Allen–Feldman sums in our DFT code (98 atoms): 518 s on 16 vCPUs (AMD EPYC)."]}